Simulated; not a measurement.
{"formula": "Y2CuAg", "space_group": "P4/mmm", "property": "Bader charges", "method": {"name": "r²SCAN, with Bader's analysis of the density", "program": "our DFT code", "known_error": "In our tests on over 100 crystals, our DFT code's and VASP's mean charges of an element differed by 0.01 e in the median, and by about 0.3 e at most, in perchlorates, where our DFT code's match a calculation with all the electrons."}, "notes": ["A Bader charge is not an oxidation state: in a salt it's usually smaller, and in an alloy it also counts how the atoms share the space.", "Our own script averages the atoms' charges, and gives any maximum of the density on a bond between two like atoms of a non-metal or metalloid to those atoms.", "Electrons between the atoms, as in an electride, count as an atom's unless the density has a maximum there."], "structure": {"cell": {"a": 3.531, "c": 7.147}, "sites": [["Y", "2g", 0, 0, 0.2363], ["Cu", "1c", 0.5, 0.5, 0], ["Ag", "1d", 0.5, 0.5, 0.5]], "relaxed_in": "r²SCAN", "starting_structure": "a calculated one from the Alexandria database"}, "values": {"mean_charges_e": {"Y": 1.54, "Cu": -1.58, "Ag": -1.51}, "mean_basin_volumes_Å3": {"Y": 17.0, "Cu": 25.7, "Ag": 29.5}}, "ground_state": {"method": "r²SCAN", "program": "our DFT code", "energy_above_hull_meV_per_atom": 12, "magnetic_order": "none"}, "run_times": {"this_property": ["Our DFT code, r²SCAN single point with Bader charges (4 atoms, 2,366 k-points): 20 s on 4 vCPUs (AMD EPYC)."]}}